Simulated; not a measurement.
{"formula": "HgCd3Te4", "space_group": "P-43m", "property": "point defect", "of": {"defect": "Te vacancy"}, "method": {"name": "DD-RSH-CAM supercell at one k-point, with the atoms held where r²SCAN+rVV10 left them after a search in PBEsol, and corrected for its size", "program": "VASP 6.6.1, with our DFT code for the band gap and the permittivities, and pydefect 0.10.1 for the correction", "known_error": "Seven anion vacancies' levels were 0.2 eV from measured ones on average."}, "notes": ["Charges from +2 to 0 were calculated, in a supercell of 48 atoms whose images lie 11.3 Å apart. There, at one mean-value k-point, away from Γ, VASP relaxed eight defect structures with PBEsol, and then, with r²SCAN+rVV10, the best at each charge that the defect held. A relaxation stops, often at its first step in the second functional, once it is predicted to gain under 4 meV more in the first or 8 meV in the second, and that gain is counted. One that runs out of steps may have up to 50 meV left. The size correction (after Kumagai and Oba) uses a static permittivity of 13.2.", "Only the nearest neighbours are listed, so longer bonds may be left out.", "The remaining notes are on the crystal's structure and ground state.", "The ground state's two gaps alone don't show whether spin–orbit coupling has inverted the bands.", "Without spin–orbit coupling, a narrow gap in r²SCAN+rVV10 of a compound of Sb, Te, Hg or Tl can be too wide as well as too narrow.", "With spin–orbit coupling a gap in r²SCAN+rVV10 is usually too narrow, unless the bands are inverted, so it needn't be nearer the real one than the gap without."], "caution": "Some of these results are doubtful; see the notes after them.", "values": {"host_band_gap_eV": 1.44, "stable_charges": [2, 0], "further_charges_may_be_stable": true, "transition_levels": [{"charges": "+2/0", "above_valence_band_eV": 0.81, "below_conduction_band_eV": 0.63}]}, "structure": {"cell": {"a": 6.519}, "sites": [["Hg", "1a", 0, 0, 0], ["Cd", "3c", 0, 0.5, 0.5], ["Te", "4e", 0.2506, 0.2506, 0.2506]], "relaxed_in": "r²SCAN+rVV10", "starting_structure": "an ordered model of a disordered alloy, made by putting other elements into a structure from the Materials Project or the Crystallography Open Database and relaxing it with the learned potential PET-OMat"}, "ground_state": {"method": "r²SCAN+rVV10", "program": "our DFT code", "energy_above_hull_meV_per_atom": 4, "magnetic_order": "none"}, "notes_on_the_results": {"notes": ["VASP then ran DD-RSH-CAM on three of the defect's structures and on the perfect cell, with the atoms held. Those are the states that were stable in r²SCAN or might become so, and the hybrid hasn't tested any other charge. The valence-band top is the perfect cell's highest level, moved by r²SCAN's step from its k-point to the true top, and the gap of 1.4 eV is DD-RSH-CAM's by our DFT code. These values leave out spin–orbit coupling, which narrows the ground state's gap by 0.26 eV. DD-RSH-CAM's share of exact exchange falls from 100% at short range to 11% at long range, which is the inverse of the crystal's electronic permittivity, and is half way between at 0.4 Å.", "As the Fermi level rises through the gap, the defect's charge goes from +2 to 0. (+2/0) lies 0.81 eV above the valence-band top and 0.63 eV below the conduction-band bottom. It takes more than one electron at once (negative U), and there the charge +1 lies 0.56 eV higher. No negative state was found to be stable in the gap.", "Counting from the valence-band top, the study from r²SCAN+rVV10's energies, in HSE06's gap of 1.1 eV, has (+2/0) at 0.49 eV. That puts (+2/0) 0.63 eV below HSE06's conduction-band bottom.", "At a charge of +2, its 3 nearest Cd (at first 2.82 Å away) move about 0.7 Å outwards, and its nearest Hg (at first 2.83 Å away) moves about 0.7 Å outwards. At a charge of 0, one Hg atom nearby moves 1.9 Å towards the site, and then has 1 Cd at 2.89 Å and 2 Te at 3.44 to 3.49 Å.", "No run was made at a negative charge, since the search stops where PBEsol shows no level of the defect's own for more electrons, so such a state isn't ruled out.", "Another form of this crystal is 1 meV per atom lower, so this one may be unstable to a distortion that this supercell can't hold."]}, "run_times": {"this_property": ["Our DFT code, r²SCAN DFPT permittivity and Born charges with their ground state (8 atoms, 128 k-points, 128-point k-mesh for the density and further k-points of its own for the field's response): 41 s on 16 vCPUs (AMD EPYC).", "Our DFT code, RPA@r²SCAN dielectric matrix at one q-point with its ground state (8 atoms, 4 k-points, 1,156 empty bands, 150 eV screening cutoff): 23 s on 16 vCPUs (AMD EPYC).", "Our DFT code, DD-RSH-CAM single point (8 atoms, 54 k-points): 31 s on 16 vCPUs (AMD EPYC).", "Our DFT code, r²SCAN single point, 2 runs (8 atoms): 6 s (32 k-points) and 10 s (128 k-points) on 4 vCPUs (AMD EPYC).", "Our DFT code, r²SCAN single point with band energies, 3 runs (8 atoms, 5×5×5 k-mesh): from 9 s (bands at 2 k-points) to 16 s (bands at 36 k-points) on 4 vCPUs (AMD EPYC), summing to 35 s.", "Our DFT code, HSE06 single point (8 atoms, 54 k-points): 28 s on 16 vCPUs (AMD EPYC).", "Our DFT code, r²SCAN DFPT Γ-point phonons, permittivity and Born charges with their ground state (8 atoms, 128 k-points, 128-point k-mesh for the density and further k-points of its own for the field's response): 70 s on 16 vCPUs (AMD EPYC).", "pydefect, finite-size charge corrections, 12 runs: 2 to 3 s each on 4 vCPUs, summing to 27 s.", "Its runs, timed or not, include those on the perfect crystal, and the semilocal search for the defect's structures."]}}